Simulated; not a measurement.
{"formula": "FeAsP", "space_group": "Pmn2_1", "property": "Bader charges", "method": {"name": "r²SCAN, with Bader's analysis of the density", "program": "our DFT code", "known_error": "In our tests on over 100 crystals, our DFT code's and VASP's mean charges of an element differed by 0.01 e in the median, and by about 0.3 e at most, in perchlorates, where our DFT code's match a calculation with all the electrons."}, "notes": ["A Bader charge is not an oxidation state: in a salt it's usually smaller, and in an alloy it also counts how the atoms share the space.", "Our own script averages the atoms' charges, and gives any maximum of the density on a bond between two like atoms of a non-metal or metalloid to those atoms.", "The remaining notes are on the crystal's structure and ground state.", "r²SCAN puts the magnetic metals Cr, Fe and Co too low in energy beside many of their compounds, so one that has been made can seem unstable, most of all where that element is among its competing phases."], "structure": {"cell": {"a": 2.797, "b": 5.095, "c": 5.797}, "sites": [["Fe", "2a", 0, 0.2327, 0], ["As", "2a", 0, 0.4207, 0.3725], ["P", "2a", 0, 0.0697, 0.6404]], "relaxed_in": "r²SCAN", "starting_structure": "a calculated one from the Alexandria database"}, "values": {"mean_charges_e": {"Fe": 0.33, "As": -0.09, "P": -0.24}, "mean_basin_volumes_Å3": {"Fe": 10.1, "As": 16.2, "P": 15.0}}, "ground_state": {"method": "r²SCAN", "program": "our DFT code", "energy_above_hull_meV_per_atom": 31, "magnetic_order": "none"}, "repeats": [{"of": "Bader's analysis", "report": ["The program critic2 divided VASP's r²SCAN density of our DFT code's structure among the atoms by Bader's method.", "Bader charges, in e, as each element's mean: Fe +0.33, As −0.09 and P −0.24."]}], "notes_on_the_results": {"notes": ["The remaining notes are on the crystal's structure and ground state.", "At its size, the gap in r²SCAN is typically 20 to 40% too narrow, by our tests, and can be under half the real one."]}, "run_times": {"this_property": ["Our DFT code, r²SCAN single point with Bader charges (6 atoms, 480 k-points): 23 s on 4 vCPUs (AMD EPYC)."]}}